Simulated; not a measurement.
{"formula": "BaDy2CuO5", "space_group": "Pnma", "property": "Bader charges", "method": {"name": "r²SCAN+U (U = 3 eV on Cu), with Bader's analysis of the density", "program": "our DFT code", "known_error": "In our tests on ten compounds of lanthanides with 4f in the core, our DFT code's charge on the lanthanide was 0.03 to 0.08 e higher than VASP's, and no other element's differed by more."}, "notes": ["Sites are numbered by element in the order of the structure's list, and are given only where an element's atoms differ by 0.05 e or more.", "A Bader charge is not an oxidation state: in a salt it's usually smaller, and in an alloy it also counts how the atoms share the space.", "Our own script averages the atoms' charges, and gives any maximum of the density on a bond between two like atoms of a non-metal or metalloid to those atoms.", "The remaining notes are on the crystal's structure and ground state.", "Dy is calculated as trivalent, with its 4f electrons held in the core, so their moment and levels are left out. Its PAW file is pslibrary's, regenerated with an added f projector that was set by agreement with VASP.", "In our tests on ten oxides and oxychlorides of divalent Cu, the gap in r²SCAN with a U missed measured ones by 0.4 eV on average, and was from 1.0 too narrow to 0.4 too wide.", "r²SCAN+U can choose the wrong magnetic order, or give one to a crystal that really has none."], "structure": {"cell": {"a": 12.157, "b": 5.659, "c": 7.138}, "sites": [["Ba", "4c", 0.0952, 0.25, 0.0695], ["Dy", "4c", 0.2118, 0.25, 0.6155], ["Dy", "4c", 0.4259, 0.25, 0.8968], ["Cu", "4c", 0.3399, 0.25, 0.2858], ["O", "4c", 0.4, 0.25, 0.5813], ["O", "8d", 0.0676, 0.5067, 0.6642], ["O", "8d", 0.2276, 0.0044, 0.3557]], "relaxed_in": "r²SCAN+U (U = 3 eV on Cu)", "starting_structure": "a measured one from the Crystallography Open Database"}, "values": {"mean_charges_e": {"Ba": 1.54, "Dy": 2.14, "Cu": 1.07, "O": -1.38}, "charges_of_unlike_sites_e": {"O1": -1.42, "O2": -1.36, "O3": -1.38}, "mean_basin_volumes_Å3": {"Ba": 22.6, "Dy": 12.9, "Cu": 9.7, "O": 12.9}}, "ground_state": {"method": "r²SCAN+U", "program": "our DFT code", "energy_above_hull_meV_per_atom": 0, "magnetic_order_without_4f_moments": "antiferromagnetic"}, "run_times": {"this_property": ["Our DFT code, r²SCAN+U single point with Bader charges (72 atoms, 48 k-points, spin-polarised): 3.6 min on 16 vCPUs (AMD EPYC)."]}}